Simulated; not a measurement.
{"formula": "Ra2MnCl6", "space_group": "P2_1/c", "property": "phonon spectrum", "method": {"name": "harmonic phonons by finite displacements in r²SCAN+U+rVV10", "program": "The DFT code for the forces and phonopy 4.13 for the interpolation, with our own scripts for the force constants and sums", "known_error": "In our tests of r²SCAN on magnetic insulators, mostly with a U, the highest optical frequency at Γ, without any longitudinal shift, was typically 1% from the measured one and at worst 35% (17 crystals), and the entropy, which lacks the spins' part, up to 22% too low (4)."}, "notes": ["The force constants are from frozen waves at 8 distinct wavevectors, on a superlattice that is at least 13 Å across.", "The LO–TO splitting is from Born charges and ε∞ found by perturbation theory with PBEsol+U, on the crystal as relaxed in PBEsol+U, with a U of 3.9 eV on Mn, so the longitudinal modes and the highest frequency are less sure than the rest.", "The optical frequencies at Γ are without the shift of the longitudinal modes.", "The sums over the modes are given whether or not the crystal survives to each temperature, and leave out anharmonicity, thermal expansion and the spins' part.", "An instability between the calculated wavevectors could be missed, as could a weak one to a uniform strain.", "The Debye temperature is that of a Debye spectrum with the same mean frequency, and can lie far from the usual one, which rests on the sound waves.", "The dispersion's lines are in the reciprocal axes of the conventional cell, and run from Γ up to the wave that doubles the primitive cell. A point with * is interpolated, which is least sure for the lowest branches, and can make a real mode imaginary. At ζ = 0 the longitudinal modes have their shift for that direction.", "Wavevectors q are in the reciprocal axes of the conventional cell.", "The vibrations are calculated without spin–orbit coupling, which can shift them with such heavy atoms.", "The remaining notes are on the crystal's structure and ground state.", "Nearly all the compounds of Ra from which the hull is built are copies of like elements' compounds, so a missing competing phase is likelier than usual.", "In our tests on five chlorides and bromides, the gap in r²SCAN with a U was up to 1.5 eV too narrow.", "r²SCAN+U+rVV10 can choose the wrong magnetic order, or give one to a crystal that really has none."], "values": {"has_imaginary_modes": false, "highest_frequency_cm-1": 261, "optical_frequencies_at_gamma_cm-1": [44, 46, 47, 51, 53, 58, 62, 70, 72, 77, 80, 89, 90, 92, 95, 98, 100, 117, 118, 120, 123, 127, 135, 137, 139, 146, 146, 146, 148, 149, 156, 156, 158, 160, 165, 168, 176, 178, 180, 180, 184, 184, 194, 200, 201, 223, 224, 230, 232, 240, 244], "highest_longitudinal_frequency_at_gamma_cm-1": 261, "frequencies_at_zone_boundary_cm-1": {"q = (0, 0, 1/2)": [28, 28, 29, 29, 49, 49, 52, 52, 56, 56, 69, 69, 77, 77, 87, 87, 95, 95, 103, 103, 118, 118, 122, 122, 132, 132, 138, 138, 147, 147, 148, 148, 153, 153, 160, 160, 164, 164, 171, 171, 178, 178, 189, 189, 193, 193, 201, 201, 225, 225, 231, 231, 255, 255], "q = (0, 1/2, 1/2)": [28, 28, 39, 39, 41, 41, 49, 49, 58, 58, 71, 71, 76, 76, 88, 88, 96, 96, 97, 97, 119, 119, 120, 120, 131, 131, 136, 136, 146, 146, 148, 148, 159, 159, 159, 159, 166, 166, 170, 170, 178, 178, 189, 189, 197, 197, 200, 200, 222, 222, 232, 232, 254, 254], "q = (0, 1/2, 0)": [29, 29, 33, 33, 48, 48, 51, 51, 57, 57, 66, 66, 75, 75, 89, 89, 91, 91, 105, 105, 119, 119, 120, 120, 132, 132, 136, 136, 145, 145, 149, 149, 153, 153, 159, 159, 165, 165, 178, 178, 179, 179, 185, 185, 194, 194, 207, 207, 231, 231, 233, 233, 242, 242], "q = (1/2, 0, 0)": [31, 35, 41, 42, 46, 48, 51, 55, 55, 62, 64, 69, 79, 83, 90, 92, 94, 96, 98, 100, 120, 120, 121, 125, 133, 136, 137, 137, 145, 149, 150, 154, 155, 156, 163, 163, 164, 164, 167, 168, 170, 177, 179, 181, 191, 195, 202, 209, 223, 231, 231, 232, 244, 250], "q = (1/2, 0, 1/2)": [32, 32, 40, 40, 42, 42, 56, 56, 63, 63, 65, 65, 85, 85, 89, 89, 93, 93, 102, 102, 120, 120, 123, 123, 134, 134, 136, 136, 149, 149, 150, 150, 154, 154, 162, 162, 166, 166, 168, 168, 176, 176, 181, 181, 189, 189, 208, 208, 231, 231, 233, 233, 241, 241], "q = (1/2, 1/2, 0)": [33, 33, 40, 40, 42, 42, 46, 46, 60, 60, 67, 67, 84, 84, 88, 88, 95, 95, 103, 103, 119, 119, 124, 124, 132, 132, 137, 137, 147, 147, 151, 151, 160, 160, 162, 162, 163, 163, 170, 170, 175, 175, 183, 183, 194, 194, 204, 204, 229, 229, 232, 232, 243, 243], "q = (1/2, 1/2, 1/2)": [36, 36, 36, 36, 46, 46, 50, 50, 60, 60, 63, 63, 81, 81, 89, 89, 96, 96, 103, 103, 118, 118, 125, 125, 132, 132, 138, 138, 145, 145, 149, 149, 158, 158, 164, 164, 167, 167, 168, 168, 174, 174, 187, 187, 197, 197, 202, 202, 230, 230, 232, 232, 241, 241]}, "dispersion_cm-1": {"(ζ, 0, 0)": {"ζ = 0": [0, 0, 0, 44, 46, 47, 51, 53, 58, 62, 70, 76, 77, 80, 90, 92, 94, 95, 100, 100, 117, 118, 121, 123, 127, 135, 137, 141, 146, 146, 146, 149, 156, 156, 157, 159, 160, 165, 176, 177, 180, 181, 184, 184, 188, 200, 201, 209, 224, 228, 230, 232, 244, 250], "ζ = 1/4*": [24, 27, 37, 41, 45, 49, 50, 52, 57, 65, 66, 67, 79, 82, 87, 89, 94, 96, 100, 102, 117, 120, 124, 126, 129, 134, 135, 138, 146, 148, 148, 149, 154, 155, 160, 163, 164, 167, 170, 171, 171, 179, 183, 187, 190, 193, 204, 210, 225, 228, 231, 232, 244, 250], "ζ = 1/2": [31, 35, 41, 42, 46, 48, 51, 55, 55, 62, 64, 69, 79, 83, 90, 92, 94, 96, 98, 100, 120, 120, 121, 125, 133, 136, 137, 137, 145, 149, 150, 154, 155, 156, 163, 163, 164, 164, 167, 168, 170, 177, 179, 181, 191, 195, 202, 209, 223, 231, 231, 232, 244, 250]}, "(0, ζ, 0)": {"ζ = 0": [0, 0, 0, 44, 46, 47, 51, 53, 58, 62, 70, 72, 77, 80, 89, 90, 92, 95, 98, 109, 117, 119, 120, 123, 127, 136, 137, 139, 146, 146, 147, 148, 149, 156, 157, 158, 160, 168, 177, 178, 180, 181, 181, 184, 194, 200, 201, 210, 223, 230, 232, 240, 240, 244], "ζ = 1/4*": [17, 19, 23, 41, 46, 47, 51, 53, 57, 63, 63, 73, 76, 77, 89, 89, 92, 93, 100, 108, 118, 119, 121, 122, 129, 135, 136, 138, 145, 146, 148, 148, 150, 156, 157, 160, 160, 170, 173, 178, 179, 182, 183, 185, 193, 198, 203, 209, 226, 231, 232, 238, 241, 244], "ζ = 1/2": [29, 29, 33, 33, 48, 48, 51, 51, 57, 57, 66, 66, 75, 75, 89, 89, 91, 91, 105, 105, 119, 119, 120, 120, 132, 132, 136, 136, 145, 145, 149, 149, 153, 153, 159, 159, 165, 165, 178, 178, 179, 179, 185, 185, 194, 194, 207, 207, 231, 231, 233, 233, 242, 242]}, "(0, 0, ζ)": {"ζ = 0": [0, 0, 0, 44, 46, 47, 51, 53, 58, 62, 70, 73, 77, 80, 90, 92, 93, 95, 100, 103, 117, 118, 122, 123, 127, 135, 137, 141, 146, 146, 146, 148, 149, 156, 157, 158, 160, 165, 177, 177, 180, 181, 184, 184, 192, 199, 200, 201, 224, 226, 230, 232, 244, 261], "ζ = 1/4*": [15, 15, 27, 39, 40, 50, 50, 52, 59, 64, 70, 73, 75, 78, 87, 88, 94, 96, 102, 103, 118, 118, 122, 123, 129, 136, 136, 140, 146, 147, 147, 148, 150, 156, 157, 160, 160, 167, 174, 174, 177, 179, 186, 187, 191, 197, 200, 201, 224, 226, 230, 232, 248, 260], "ζ = 1/2": [28, 28, 29, 29, 49, 49, 52, 52, 56, 56, 69, 69, 77, 77, 87, 87, 95, 95, 103, 103, 118, 118, 122, 122, 132, 132, 138, 138, 147, 147, 148, 148, 153, 153, 160, 160, 164, 164, 171, 171, 178, 178, 189, 189, 193, 193, 201, 201, 225, 225, 231, 231, 255, 255]}}, "density_of_states": {"bin_width_cm-1": 20, "percent_of_modes": [1, 6, 11, 7, 10, 6, 12, 12, 14, 8, 3, 7, 4]}, "mean_frequency_cm-1": 132, "mean_frequency_by_element_cm-1": {"Ra": 64, "Mn": 153, "Cl": 152}, "debye_temperature_of_the_mean_frequency_K": 254, "widest_gap_cm-1": 11, "branch_groups": [{"branches": 20, "range_cm-1": [0, 109], "kinetic_energy_percent": {"Ra": 55, "Cl": 34, "Mn": 11}}, {"branches": 28, "range_cm-1": [116, 211], "kinetic_energy_percent": {"Cl": 89}}, {"branches": 6, "range_cm-1": [222, 261], "kinetic_energy_percent": {"Cl": 70, "Mn": 29}}], "zero_point_energy_meV_per_atom": 24.6, "vibrational_free_energy_meV_per_atom": {"50 K": 23, "100 K": 17, "200 K": -8, "298 K": -44, "600 K": -199, "1000 K": -465}, "vibrational_entropy_J_per_K_mol_atoms": {"50 K": 6.5, "100 K": 16.3, "200 K": 30.8, "298 K": 40.2, "600 K": 57.2, "1000 K": 69.9}, "isochoric_heat_capacity_J_per_K_mol_atoms": {"50 K": 10.1, "100 K": 18.2, "200 K": 22.8, "298 K": 24.0, "600 K": 24.7, "1000 K": 24.9}, "isochoric_specific_heat_at_298_K_J_per_g_K": 0.3, "mean_on_site_force_constant_N_per_m": {"Ra": 71, "Mn": 91, "Cl": 53}, "rms_displacement_along_one_axis_at_298_K_Å": {"Ra": 0.128, "Mn": 0.132, "Cl": 0.142}, "rms_displacement_along_one_axis_at_0_K_Å": {"Ra": 0.038, "Mn": 0.052, "Cl": 0.062}, "rms_displacement_by_axis_at_298_K_Å": {"Ra": {"a": 0.135, "b": 0.13, "c": 0.128}, "Mn": {"a": 0.136, "b": 0.136, "c": 0.135}, "Cl": {"a": 0.146, "b": 0.146, "c": 0.141}}}, "structure": {"cell": {"a": 6.652, "b": 8.03, "c": 11.674, "beta": 122.73}, "sites": [["Ra", "4e", 0.2846, 0.097, 0.7405], ["Mn", "2a", 0, 0, 0], ["Cl", "4e", 0.175, 0.0166, 0.2513], ["Cl", "4e", 0.2091, 0.7141, 0.0433], ["Cl", "4e", 0.3567, 0.1655, 0.0387]], "relaxed_in": "r²SCAN+U+rVV10 (U = 1.7 eV on Mn)", "starting_structure": "a guess, made by putting other elements into another crystal's structure, with its cell estimated from like compounds, by learned potentials and a fit to DFT's volumes"}, "ground_state": {"method": "r²SCAN+U+rVV10", "program": "dft", "energy_above_hull_meV_per_atom": 2, "magnetic_order": "antiferromagnetic"}, "notes_on_the_results": {"notes": ["The zone's boundary is listed only where a wave doubles the cell. The softest mode there has 70% of its kinetic energy on Ra and 24% on Cl, and moves the atoms mostly along b.", "The forces are those of its calculated antiferromagnetic order at 0 K."]}, "run_times": {"this_property": ["r²SCAN+U+rVV10 single point, 132 runs (spin-polarised): from 1.8 min (18 atoms, 32 k-points) to 7.7 min (36 atoms, 16 k-points) on 16 vCPUs, summing to 10 h.", "PBEsol+U single point (18 atoms, 24 k-points, spin-polarised): 34 s on 4 vCPUs (AMD EPYC).", "PBEsol+U single point (18 atoms, 72 k-points, spin-polarised): 25 s on 16 vCPUs (AMD EPYC).", "PBEsol+U relaxation (18 atoms, 24 k-points, spin-polarised, 7 steps): 46 s on 16 vCPUs (AMD EPYC).", "PBEsol+U single point with band energies, 2 runs (18 atoms, 72 k-points, spin-polarised): 38 s (bands at 60 k-points) and 43 s (bands at 86 k-points) on 16 vCPUs (AMD EPYC).", "PBEsol+U DFPT permittivity and Born charges with their ground state (18 atoms, 24 k-points, 128-point k-mesh for the field's response in a reduced basis, spin-polarised): 3.5 min on 32 vCPUs (AMD EPYC).", "phonopy, phonon spectrum and thermal properties from given force constants (18 atoms): 5 s on 4 vCPUs (AMD EPYC).", "phonopy, phonon density of states from given force constants (18 atoms): 3 s on 4 vCPUs (AMD EPYC).", "phonopy, phonon dispersion from given force constants (18 atoms): 2 s on 4 vCPUs (AMD EPYC).", "Together these used 164 vCPU-hours."]}}